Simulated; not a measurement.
{"formula": "Zn2Ti3O8", "space_group": "P4_332", "property": "quasiparticle band gap", "method": {"name": "G₀W₀ from r²SCAN with the DFT code's correction for the incomplete basis and the self-energy's off-diagonal terms, without phonons or spin–orbit coupling, but for the values that name the coupling", "program": "The DFT code, with the basis correction and the off-diagonal terms from", "known_error": "In our tests on 28 compounds of Ti, V or Cr, G₀W₀ from r²SCAN with the basis correction and the self-energy's diagonal alone missed 9 measured band gaps by 0.3 eV on average (by 6% in the median) and by 0.9 at worst, and was too wide in 7 and too narrow in 2. It lay from 0.27 eV below to 2.61 eV above the 19 measured optical gaps, which excitons can lower, and differed from them by 32% in the median. Spin–orbit coupling was included in 24 of those tests. This record also has the off-diagonal terms, which usually narrow the gaps of Zn's oxides. With them, we have no test against measurement on like compounds."}, "notes": ["For the gap with spin–orbit coupling, each band edge is moved as the coupling moves it in r²SCAN.", "Excitons absorb light below this gap: by some tens of meV in a covalent semiconductor, by up to several tenths of an eV in an oxide, and by 1 to 4 eV where molecular ions or separate groups, such as NO₂⁻ or VO₄³⁻, hold them.", "Coordinates of k are in the reciprocal axes of the conventional cell."], "caution": "The crystal's structure or ground state is in some doubt; see the notes after the results.", "structure": {"cell": {"a": 8.375}, "sites": [["Zn", "8c", 0.2565, 0.2565, 0.2565], ["Ti", "12d", 0.125, 0.3628, 0.8872], ["O", "8c", 0.3916, 0.3916, 0.3916], ["O", "24e", 0.1071, 0.1397, 0.3911]], "relaxed_in": "r²SCAN", "starting_structure": "a calculated one from the Open Quantum Materials Database"}, "values": {"band_gap_eV": 4.63, "gap_type": "indirect, but nearly direct", "valence_top_at": "near k = (0.2, 0.2, 0)", "conduction_bottom_at": "Γ", "least_direct_gap_eV": 4.65, "least_direct_gap_at": "Γ", "numerical_error_eV": 0.25, "quasiparticle_weight_at_valence_top": 0.75, "quasiparticle_weight_at_conduction_bottom": 0.76, "gap_between_the_same_states_in_r²SCAN_eV": 3.14, "gap_between_the_same_states_with_bare_exchange_eV": 15.5, "band_gap_with_spin_orbit_eV": 4.62, "least_direct_gap_with_spin_orbit_eV": 4.64}, "ground_state": {"method": "r²SCAN", "program": "dft", "energy_above_hull_meV_per_atom": 0, "band_gap_eV": 3.13, "magnetic_order": "none"}, "notes_on_the_results": {"notes": ["At their nearest, the two edges' k-points lie 0.21 Å⁻¹ apart.", "On 16 k-points, with the screening and the empty bands cut off at 100 eV, G₀W₀'s gap is an unconverged 4.62 eV between the two states that form the edges with the basis correction, but before the bands mix. Extrapolating the mesh, from 4 and 16 points, changes that by 0.00 eV. The DFT code's own correction for the incomplete basis, taken from two further runs on that finer mesh, one without it and one with it and with the program's own choice of bands and screening cutoff, changes it by +0.09 eV. The self-energy's off-diagonal terms, which let the bands mix, are from one more run on that mesh, and change the gap by −0.08 eV. An edge lies between the mesh's points, where the correction is interpolated. The numerical error is about ±0.25 eV, mostly from the basis. The basis's share of that error isn't measured for this crystal, but is taken as 40% of the correction, and at least 0.25 eV. That of the mixing isn't estimated, and is left out.", "Where r²SCAN mixes Zn's filled 3d levels into the valence top, the off-diagonal terms can undo part of that and raise the top, though no second code has checked by how much.", "The weights Z, the gaps between the same states and any remark on the bands' order are for the states before they mix.", "The compact d levels of Ti and Zn converge very slowly with the basis in GW, so where they form a band edge, the gap rests on the DFT code's correction for that basis, and may be off by a few tenths of an eV. Its accuracy isn't established for Ti and Zn, where the error may be larger.", "Spin–orbit coupling changes r²SCAN's gap by under 0.02 eV.", "The quasiparticle equation is linearised, but for the off-diagonal terms' effect, which is the difference between its roots with and without them. The weights Z are from the runs without the basis correction.", "The DFT code gives the quasiparticle levels and their correction for the basis, and our own scripts extrapolate them in k-points and interpolate them onto a denser mesh of k-points.", "The remaining notes are on the crystal's structure and ground state.", "Learned potentials relaxed some other structures of this formula and put them higher, and DFT didn't calculate them, so one may still be lower."]}, "run_times": {"this_property": ["G₀W₀@r²SCAN quasiparticle energies with their ground state, 2 runs (52 atoms, 1,550 bands, 100 eV screening cutoff): 41 s (4 k-points) and 9.3 min (16 k-points) on 16 vCPUs (AMD EPYC).", "r²SCAN single point with band energies, 2 runs (52 atoms, 3×3×3 k-mesh): 25 s (bands at 2 k-points) and 39 s (bands at 1 k-point) on 4 vCPUs (Intel Xeon).", "G₀W₀@r²SCAN quasiparticle energies without the basis correction, with their ground state (52 atoms, 16 k-points, 1,550 bands, 100 eV screening cutoff): 4.8 min on 16 vCPUs (Intel Xeon).", "G₀W₀@r²SCAN quasiparticle energies with the basis correction, with their ground state (52 atoms, 16 k-points, 1,091 bands, 100 eV screening cutoff): 5.8 min on 16 vCPUs (Intel Xeon).", "G₀W₀@r²SCAN quasiparticle energies with the basis correction and off-diagonal terms, with their ground state (52 atoms, 16 k-points, 1,091 bands, 100 eV screening cutoff): 15 min on 16 vCPUs (Intel Xeon).", "r²SCAN+SOC single point with band energies (52 atoms, 3×3×3 k-mesh, with a search for the band edges over many further k-points): 1.8 min on 16 vCPUs (Intel Xeon).", "Together these used 10 vCPU-hours."]}}